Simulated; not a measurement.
{"film": "amorphous Ga–Zn oxide (Ga:Zn = 1:5)", "defect": "an oxygen vacancy", "method": "Plane-wave PAW DFT in VASP 6.6.1, with the potentials In_d, Ga_d_GW, Zn, O and H, at 450 eV, in a periodic amorphous cell of about 72 metal atoms, made self-consistent at the one k-point (¼, ¼, ¼). Each run begins with a rough one in PBEsol, which in a charged cell gives a BRMIX warning, as it starts from neutral atoms. Every run is a single point at a structure that r²SCAN relaxed in our DFT code, in a cell that a learned potential had quenched. A defect's structure is a minimum from a search about one site. It needn't be the lowest there, nor its charge the stable one. The cell has one defect for about 100 O, and a uniform background cancels any charge. Its O are matched to the perfect film's by the least movement, which also names any vacant site, and a distance from the defect is from the nearest of that site and its H. r²SCAN and LAK are meta-GGAs, and HSE06 is a screened hybrid. A shift is a core electron's binding energy, as XPS sees it, less its element's mean in the perfect cell. An initial-state shift has no hole, and is that of the depth of r²SCAN's 1s level, for the metals too. A shift with the hole comes from the cost in total energy of taking an electron from one atom's O 1s, In 3d, Ga 2p or Zn 2p shell and out of the cell, while the valence electrons relax, without spin, and the atoms and the other core electrons are held. That cost less the 1s level's depth is set against its mean over eight O, or two atoms of that metal, drawn at random from the perfect cell, and the difference is added to the initial-state shift. A defect's cell is aligned with the perfect one on the levels of the half of the atoms that lie furthest from the defect. The atoms described are any hydroxyl's O, the nearest metal to any H on metal and, where electrons are trapped, the nearby metal or pair of metals whose spheres gain most s electrons in r²SCAN. Beside an H, those must also match the metals that hold the electrons in our DFT code. If that leaves no O or no metal, the most changed one is added, which is that within 4 Å whose 1s level the defect moves most, up or down. In, Ga and Zn count as bonded to O within 2.65, 2.35 and 2.5 Å, and to H within 2.45, 2.2 and 2.25, and H to O within 1.3.", "film's_making": "The film is modelled by 7 cubic, periodic and stoichiometric cells of 150 atoms, with no surface and no hydrogen of their own. A learned potential cooled each from a melt, at 30 K/ps from 1,900 to 700 K, at no pressure. Most compositions were cooled more slowly, but those like this one then tend to crystallise. 1 more of this film's cells was dropped for beginning to crystallise. r²SCAN relaxed the cells to zero pressure, though a cube keeps a shear stress of about 1 GPa, and aged them: it put a vacancy (neutral, and +2) or a proton at each O, or a hydride beside each metal atom, relaxed, undid that and relaxed again, and kept any form that was over 0.04 eV lower with no O–O or metal–metal bond. A wider search can still find lower ones. A sputtered or ALD film isn't made so, and its structure may differ.", "known_errors": "An initial-state shift can have the wrong sign beside a defect: in our first 450 or so defects, r²SCAN's hole added 0.4 to 1.0 eV at a hydroxyl, and took 0.3 to 1.0 eV from a metal with trapped electrons, 0.2 ± 0.1 from a hydride's metal and 0.1 ± 0.2 from an O beside a vacancy. Beside a charged defect that was alone, with no free carriers, the shifts would be roughly 0.2 eV higher for each positive charge and lower for each negative one, which can be 100% of them, and that isn't added. The few drawn atoms leave the zero of the shifts with a hole unsure by about 0.04 eV, or 8% of a shift of 0.5 eV. In five defects' cells, a cutoff of 600 eV or four k-points moved r²SCAN's shifts by at most 0.01 eV, or 2% of their mean size. Between gases, such shifts were within about 5% of those of PySCF with all electrons, though each metal had only two or three gases. No larger cell was tried, and no second code has repeated a film.", "lab_check": "Against hydroxyls' measured O 1s shifts in eight crystalline hydroxides and oxyhydroxides, r²SCAN's were 14% (0.16 eV) off on average, mostly too small, which passes our bar of 25%. LAK's and HSE06's were 12% off. In amorphous InGaZnO₄, ZnGa₂O₄ and ZnAl₂O₄, seven separations of O 1s from a metal's line, less the same in that metal's own oxide, were 92% (0.23 eV) off in r²SCAN, which misses that bar, though the sources themselves scatter by 0.1 to 0.3 eV. The shifts of metal–metal bonds in GaSe and InSe had the right sign and were 33% too small, but are too few for a test. No shift at a vacancy or a hydride was checked.", "series": "XPS shifts: oxygen vacancies in amorphous Ga–Zn oxide (Ga:Zn = 1:5)", "cell": {"name": "cell 4, site 141", "atoms_with_no_defect": "Ga12 Zn60 O78", "side_Å": 12.46, "film's_density_g/cm³": 5.27}, "charge": "+2", "metals_about_the_vacant_site_in_the_perfect_film": "GaZn2", "atoms_within_4_Å_of_the_defect_or_described_below,_by_their_numbers_in_this_cell,_xyz_in_Å": "the vacant site: 0.00 0.00 0.00; Zn 67: -1.08 -1.42 0.18; Zn 60: 1.20 0.26 1.31; O 146: 0.04 -1.11 1.65; O 139: 2.15 1.30 0.10; O 122: -1.58 1.97 0.52; O 86: -0.98 -2.10 -1.57; Ga 3: -1.85 1.87 -1.28; O 90: -2.84 -0.87 0.59; Zn 68: 1.17 2.85 -0.60; O 89: -0.26 2.44 -2.03; O 140: -1.97 0.57 -2.66; Zn 56: -0.91 -0.70 3.28; Zn 47: 0.50 -1.80 -2.94; Zn 12: -3.02 0.86 1.55; O 147: 1.03 0.01 -3.41; Ga 11: -0.30 1.21 -3.60; O 145: 2.32 0.77 2.92; Zn 51: -2.25 -1.46 -2.95", "atoms": [{"line": "O 1s of atom 140", "is": "the most changed O within 4 Å", "neighbours_(and_how_many_O_each_metal_has)": "Ga at 1.90 Å (4 O), Ga at 2.02 Å (5 O), Zn at 2.06 Å (4 O), Zn at 2.12 Å (4 O)", "from_the_defect_Å": 3.36, "in_the_perfect_film": "Ga at 1.81 Å (4 O), Zn at 1.93 Å (4 O), Zn at 1.96 Å (4 O)", "moved_from_there_Å": 0.74, "initial-state_shift_in_r²SCAN_eV": 0.51, "of_which_the_change_from_the_perfect_film_eV": 0.92, "shift_with_the_hole_eV": {"r²SCAN": 0.5, "LAK": 0.55, "HSE06": 0.54}}, {"line": "Ga 2p of atom 3", "is": "the most changed metal within 4 Å", "neighbours": "O at 1.83, 1.84, 1.89 and 1.90 Å; nearest metal Zn at 2.78 Å", "from_the_defect_Å": 2.92, "in_the_perfect_film": "O at 1.81, 1.81, 1.85 and 1.94 Å; nearest metal Zn at 2.99 Å", "moved_from_there_Å": 1.12, "initial-state_shift_in_r²SCAN_eV": 0.61, "of_which_the_change_from_the_perfect_film_eV": 0.6, "shift_with_the_hole_eV": {"r²SCAN": 0.58, "LAK": 0.61, "HSE06": 0.61}}], "other_atoms_within_4_Å": {"columns": "the atom (and its neighbours), its distance from the defect in Å, its initial-state shift in r²SCAN, and the change in that from the perfect film, in eV", "rows": ["Zn 67 (3 O, was 4 O) 1.79 0.49 0.53", "Zn 60 (3 O, was 4 O) 1.80 0.86 0.40", "O 146 (Zn3, was GaZn3) 1.99 0.23 -0.02", "O 139 (Zn4) 2.52 0.01 0.47", "O 122 (Ga2Zn, was Ga2Zn2) 2.58 0.35 0.31", "O 86 (Zn4) 2.80 0.27 0.51", "O 90 (GaZn2) 3.03 -0.34 0.13", "Zn 68 (4 O) 3.13 -0.18 -0.34", "O 89 (Ga2Zn2) 3.18 0.44 -0.48", "Zn 56 (4 O) 3.48 -0.20 -0.11", "Zn 47 (4 O) 3.49 -0.19 0.08", "Zn 12 (4 O) 3.51 -0.40 0.01", "O 147 (GaZn2) 3.57 -0.30 -0.08", "Ga 11 (5 O, was 4 O) 3.81 0.41 0.32", "O 145 (Zn4) 3.81 0.34 0.00", "Zn 51 (4 O) 3.99 -0.04 0.27"]}, "initial-state_shifts_in_r²SCAN_of_the_cell's_77_O": {"mean_change_from_the_perfect_film_of_the_9_within_4_Å_eV": 0.2, "greatest_eV": {"here": 0.65, "at_the_same_sites_in_the_perfect_film": 0.91}, "number_over_+0.8_eV": {"here": 0, "at_the_same_sites_in_the_perfect_film": 1}}, "rough_addition_to_the_shifts_beside_the_defect_if_it_were_alone,_with_no_background_or_free_carriers,_as_a_point_charge_in_the_film's_calculated_static_permittivity_eV": 0.48, "mean_seconds_for_one_hole_on_16_vCPUs,_with_the_last_two_starting_from_r²SCAN's_orbitals": {"the start in PBEsol": 170, "r²SCAN": 208, "LAK": 260, "HSE06": 1890}, "run_times": ["r²SCAN ground state, with core levels and field gradients, in VASP, 2 runs (149 to 150 atoms): 472 to 489 s each on 16 vCPUs (AMD EPYC, Intel Xeon).", "single points with a core hole in r²SCAN, then LAK, then HSE06, in VASP, 2 runs (149 atoms): 2,169 to 2,892 s each on 16 vCPUs (AMD EPYC).", "LAK ground state, with core levels and field gradients, in VASP (149 atoms): 646 s on 16 vCPUs (Intel Xeon).", "HSE06 ground state, with core levels and field gradients, in VASP (149 atoms): 2,649 s on 16 vCPUs (AMD EPYC)."]}